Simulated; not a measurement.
{"formula": "HfNiZn5", "space_group": "P4/mmm", "property": "electric field gradients and quadrupole couplings", "method": {"name": "r²SCAN", "program": "our DFT code", "known_error": "In our tests on 74 crystals, 83 quadrupole couplings of various elements lay typically 10% from the measured ones, and within 25% four times in five, though small ones can be far off."}, "notes": ["The gradients are for atoms at rest. Vzz is the tensor's principal value of largest size. A coupling is the size of eQVzz/h, for the isotope's tabulated quadrupole moment Q (Stone, IAEA, INDC(NDS)-0833, 2021). A site's number counts its element's sites in the structure's order.", "Spin–orbit coupling is left out, which can move the gradients at and beside Hf. In our tests it moved some heavy elements' by next to nothing, and Bi's in Bi₂Se₃ by over half.", "The gradient at Ni is less sure than the known error says. In our repeats of gradients over 0.3 × 10²¹ V/m² that passed our other checks, our DFT code's and VASP's sizes differed by over a quarter at 17 of 48 sites of Ni and 12 of 44 of Ir, against 4% of all others."], "caution": "Some of these results are doubtful; see the notes after them.", "values": {"sites": {"Hf": {"Vzz_1e21_V_per_m2": -9.21, "asymmetry": 0.0, "isotope": "177Hf", "quadrupole_coupling_size_MHz": 750, "highest_NQR_line_MHz": 161}, "Ni": {"Vzz_1e21_V_per_m2": -0.35, "asymmetry": 0.0, "isotope": "61Ni", "quadrupole_coupling_size_MHz": 1.36, "highest_NQR_line_MHz": 0.682}, "Zn1": {"Vzz_1e21_V_per_m2": 7.02, "asymmetry": 0.0, "Vzz_axis": "along c", "isotope": "67Zn", "quadrupole_coupling_size_MHz": 20.7, "highest_NQR_line_MHz": 6.21}, "Zn2": {"Vzz_1e21_V_per_m2": 6.31, "asymmetry": 0.81, "Vzz_axis": "at right angles to c", "isotope": "67Zn", "quadrupole_coupling_size_MHz": 18.6, "highest_NQR_line_MHz": 5.09}}}, "structure": {"cell": {"a": 4.141, "c": 6.248}, "sites": [["Hf", "1a", 0, 0, 0], ["Ni", "1b", 0, 0, 0.5], ["Zn", "1c", 0.5, 0.5, 0], ["Zn", "4i", 0, 0.5, 0.2968]], "relaxed_in": "r²SCAN", "starting_structure": "a calculated one from the Alexandria database"}, "ground_state": {"method": "r²SCAN", "program": "our DFT code", "energy_above_hull_meV_per_atom": 37, "magnetic_order": "none"}, "notes_on_the_results": {"notes": ["At Hf and Ni, a coarser mesh of k-points may change the gradient by up to a quarter, or by 0.04 × 10²¹ V/m² where it is small.", "Where the asymmetry is near 1, Vzz's sign and axis say little."]}, "run_times": {"this_property": ["Our DFT code, r²SCAN single point with electric field gradients (7 atoms, 3,528 k-points): 15 s on 16 vCPUs (AMD EPYC).", "Our DFT code, r²SCAN single point with electric field gradients (7 atoms, 1,690 k-points): 27 s on 4 vCPUs (AMD EPYC).", "Together these used 5.8 vCPU-minutes."]}}